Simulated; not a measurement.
{"formula": "AgBiMo4O14", "space_group": "I4", "property": "orbital make-up of the electronic states", "method": {"name": "r²SCAN, with Löwdin's projections of the states", "program": "our DFT code", "known_error": "In our tests on 61 crystals, our DFT code and VASP agreed within 0.05 eV on a centre and 1 point on a share nine times in ten, but another choice of orbitals often changes a share by 10 to 60% of itself, and typically moves a centre by 0.1 eV, or by 0.3 for an early metal's d and 0.7 for a metal's p."}, "notes": ["Our DFT code projects the states on free atoms' orbitals, made orthogonal by Löwdin's method, and our own script averages over energy, so counts and shares are approximate.", "A shell's centre is the mean energy of the middle 80% of its filled states, over all its element's atoms, and its marks are the means around their 10% and 90% points. Its count includes its share of the bonds, so a formally empty shell has one too.", "What a shell has below the lowest energy that is counted, as in the 2s bands of N, O and F, is left out, so its count can be short.", "Energies are from the valence-band top, and states are counted down to −12 eV, or −17 for Bi 6s. A shell may have gaps between its marks, so its centre is a mean and needn't be a level. Weight in a distant band can pull a mark far out, and the centre too.", "The shares of the highest filled and the lowest empty state are means over any states that are degenerate with them. Those within 0.3 eV can differ, since a flatter band nearby can outweigh that state.", "The rest of the states lies in shells that aren't named, such as most elements' outer s, or in no orbital, as between the atoms. Most metals' empty p shells aren't projected on, so their neighbours' counts and shares take in part of that weight.", "These states are calculated without spin–orbit coupling, which would split Bi 6p.", "The remaining notes are on the crystal's structure and ground state.", "r²SCAN puts Cu's and Ag's filled d levels too high, so such a compound's gap is typically 0.8 to 1.5 eV too narrow, and can close.", "With spin–orbit coupling a gap in r²SCAN is usually too narrow, so it needn't be nearer the real one than the gap without."], "structure": {"cell": {"a": 8.939, "c": 8.26}, "sites": [["Ag", "2a", 0, 0, 0.0025], ["Bi", "2a", 0, 0, 0.4089], ["Mo", "8c", 0.1226, 0.3333, 0.7178], ["O", "4b", 0, 0.5, 0.1828], ["O", "8c", 0.0656, 0.2449, 0.8917], ["O", "8c", 0.1039, 0.2095, 0.5556], ["O", "8c", 0.1097, 0.8091, 0.2365]], "relaxed_in": "r²SCAN", "starting_structure": "a calculated one from the Open Quantum Materials Database"}, "values": {"filled_shells": {"Ag 4d": {"electrons_per_atom": 9.9, "centre_eV": -0.74, "lower_mark_eV": -2.6, "upper_mark_eV": -0.1}, "Bi 6s": {"electrons_per_atom": 1.8, "centre_eV": -8.07, "lower_mark_eV": -9.7, "upper_mark_eV": -1.1}, "Bi 6p": {"electrons_per_atom": 1.1, "centre_eV": -5.01, "lower_mark_eV": -5.7, "upper_mark_eV": -2.6}, "Mo 4d": {"electrons_per_atom": 3.4, "centre_eV": -4.57, "lower_mark_eV": -5.9, "upper_mark_eV": -3.1}, "O 2p": {"electrons_per_atom": 4.7, "centre_eV": -3.01, "lower_mark_eV": -5.3, "upper_mark_eV": -1.4}}, "shares_within_0.3_eV_of_the_valence_band_top_percent": {"Ag 4d": 71, "O 2p": 23, "Mo 4d": 3, "the rest": 3}, "shares_within_0.3_eV_of_the_conduction_band_bottom_percent": {"Mo 4d": 55, "O 2p": 31, "Bi 6p": 5, "the rest": 9}, "shares_of_the_highest_filled_state_percent": {"Ag 4d": 70, "O 2p": 23, "Mo 4d": 3, "the rest": 3}, "shares_of_the_lowest_empty_state_percent": {"Mo 4d": 50, "O 2p": 24, "Bi 6p": 12, "the rest": 14}}, "ground_state": {"method": "r²SCAN", "program": "our DFT code", "energy_above_hull_meV_per_atom": 45, "magnetic_order": "none"}, "run_times": {"this_property": ["Our DFT code, r²SCAN single point with density of states (20 atoms, 4×4×4 k-mesh, 9×9×9 k-mesh for the density of states): 52 s on 16 vCPUs (AMD EPYC)."]}}